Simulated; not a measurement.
{"material": "VIr₃ on CdZnTe₂(110)", "family": "metallic compounds on III–V and II–VI semiconductors", "design": {"semiconductor": "CdZnTe2", "face": "(110)", "contact": "VIr3"}, "name": "VIr₃ on CdZnTe₂(110)", "semiconductor": "CdZnTe2", "semiconductor_face": "(110)", "contact": "VIr3", "contact_structure": "relaxed from COD 1538096", "contact_space_group": "Pm-3m", "spin": "none, so any magnetic order is left out", "terminating_element": null, "segregated_element": null, "method": "Periodic cells of alternating semiconductor and contact, each with two interfaces and its own orientation of the contact, which takes the strain. The learned potential PET-MAD chose each cell's endings and arrangement. Our DFT code then relaxed all but the semiconductor's middle in r²SCAN (PAW, 480 eV). A barrier joins r²SCAN's Fermi level to the bulk's HSE06 band edges through the electrostatic potential in that middle, with spin–orbit coupling in the valence edge. It and the interface energy are means of the cell's two interfaces. The interface energy is against the bulk semiconductor and the strained contact, whose strain energy is the learned potential's, at the chemical potentials given, which are in the middle of any range that is left free, and against the pure element for any added atoms. That with no reservoir has each cell at the potentials that favour it least, of those that the two crystals allow with the difference between the two mixed elements held as given. A relaxation has settled once its forces are under 0.12 eV/Å and the next step promises under 0.03 eV, or once they are under 0.35 eV/Å and two steps have gained under 0.03 eV.", "check_against_measurements": {"summary": "This method failed its comparison with measurements on such contacts. Against 47 published barriers of cleanly laid contacts on III–V crystals, nearly all pure metals and two on an antimony-covered face, it was 0.30 eV off (root mean square), and 0.19 eV too low on average. The difference between two contacts on one crystal was 0.22 eV off, which is worse than the 0.17 eV of predicting none, though the difference between two semiconductors under one metal did beat that. These compounds, the ordered alloys and interface energies are unchecked. So these values are this method's, and aren't known to be a real contact's.", "properties": {}}, "notes": ["every interface is clean and at 0 K; the search lets the outer 3 to 4 Å of each crystal mix, which for a reactive metal can take up most or all of the contact, as that may be only 11 Å thick", "the search is short and can miss the lowest arrangement, and the barriers have no image lowering or band bending", "the k-mesh is shifted to leave out the zone's centre, so states at a band's very edge aren't sampled; a negative barrier means that the Fermi level lies in the band, and its size is rough", "VASP supplied the band edges' small steps from the k-mesh to the true extrema, and the spin–orbit shift", "the two mixed elements' chemical potentials differ as the energies of formation of CdTe and ZnTe do, or as nearly as the contact allows", "CdZnTe₂ is an ordered crystal, which stands for the alloy with equal parts", "a parent compound's calculated gap is 0.2 to 0.4 eV too narrow, so this crystal's is probably narrower than the real alloy's", "the comparison with measurements above has no II–VI crystal; in a separate one, electron barriers on ZnS, ZnTe and CdTe were nearly 0.4 eV too low"], "caution": "Some of these results are doubtful; see the notes after them.", "electron_barrier_eV": 0.52, "hole_barrier_eV": 0.96, "hse06_band_gap_eV": 1.48, "interface_energy_J_per_m2": 1.44, "interface_energy_with_no_reservoir_J_per_m2": 1.88, "values_are": "means over the cells", "cells_without_a_result": 0, "barrier_standard_error_eV": 0.33, "barrier_standard_error_is": "from these cells' scatter", "chemical_potentials_against_the_elements_eV": {"Cd": -0.56, "Zn": -0.56, "Te": -0.56, "V": -1.07, "Ir": -0.36}, "cells": [{"contact_face": "(110)", "contact_strains_percent": [2.5, 1.6], "area_angstrom2": 85.5, "formula": "Cd18Ir68Te42V20Zn21", "electron_barrier_eV": 0.85, "hole_barrier_eV": 0.63, "interface_energy_J_per_m2": 1.52, "rough_electron_barriers_at_the_semiconductors_upper_and_lower_faces_from_the_field_in_its_middle_eV": [1.28, 0.41], "k_mesh": [4, 2, 1], "largest_force_eV_per_angstrom": 0.111, "relaxation_settled": true, "thickest_mixed_layer_angstrom": 0.0, "contact_atoms": 88, "contact_atoms_over_3.6_angstrom_from_the_semiconductors": 61, "structure_from_the_learned_potential": {"lattice_angstrom": [[4.468, 6.376, 0.0], [-8.936, 6.376, 0.0], [-3.317, 0.063, 44.354]], "species": ["Ir", "Ir", "Ir", "Ir", "Ir", "Ir", "Ir", "Ir", "Ir", "V", "V", "V", "Ir", "Ir", "V", "Ir", "Ir", "Ir", "Ir", "Ir", "Ir", "Ir", "Ir", "Ir", "Zn", "Zn", "Te", "Te", "Te", "Zn", "Te", "Te", "Te", "Te", "Cd", "Cd", "Cd", "Zn", "Te", "Zn", "Te", "Zn", "Te", "Te", "Cd", "Te", "Cd", "Te", "Cd", "Zn", "Te", "Zn", "Te", "Zn", "Te", "Te", "Cd", "Te", "Cd", "Te", "Cd", "Zn", "Te", "Zn", "Te", "Zn", "Te", "Te", "Cd", "Te", "Cd", "Te", "Cd", "Zn", "Te", "Zn", "Te", "Zn", "Te", "Te", "Cd", "Te", "Cd", "Te", "Cd", "Zn", "Zn", "Te", "Te", "Zn", "Te", "Cd", "Cd", "Te", "Te", "Te", "Te", "Zn", "Te", "Zn", "Cd", "Te", "Te", "Te", "Zn", "Ir", "Ir", "Ir", "Ir", "Ir", "Ir", "Ir", "Ir", "V", "Ir", "Ir", "Ir", "Ir", "V", "V", "V", "Ir", "Ir", "Ir", "Ir", "Ir", "Ir", "Ir", "Ir", "V", "V", "V", "V", "Ir", "Ir", "Ir", "Ir", "Ir", "Ir", "Ir", "Ir", "Ir", "Ir", "Ir", "Ir", "V", "V", "V", "V", "Ir", "Ir", "Ir", "Ir", "Ir", "Ir", "Ir", "Ir", "Ir", "Ir", "Ir", "Ir", "V", "V", "V", "V", "Ir", "Ir", "Ir", "Ir"], "cartesian_positions_angstrom": [[-4.228, 5.898, -17.132], [-2.001, 4.306, -17.128], [0.242, 7.524, -17.128], [-1.984, 9.103, -17.127], [-4.237, 10.71, -17.099], [2.49, 5.915, -17.087], [0.249, 2.728, -17.09], [-6.457, 7.521, -17.084], [-1.997, 6.689, -15.884], [-6.458, 5.124, -15.828], [-4.236, 8.31, -15.801], [-1.974, 1.92, -15.813], [-4.233, 3.53, -15.794], [0.268, 0.343, -15.765], [0.258, 5.106, -15.739], [2.478, 3.546, -15.739], [-2.007, 9.042, -14.495], [-4.222, 5.936, -14.496], [0.207, 7.479, -14.491], [-1.96, 4.319, -14.478], [-4.168, 10.703, -14.452], [-6.417, 7.514, -14.449], [0.229, 2.775, -14.438], [2.465, 5.998, -14.417], [-1.902, 6.599, -13.3], [0.317, 5.117, -13.108], [-6.281, 4.9, -13.105], [-2.341, 2.073, -13.001], [-4.228, 8.365, -12.989], [4.013, 5.723, -12.448], [1.17, 1.699, -12.223], [-0.005, 5.074, -10.226], [-4.359, 5.09, -10.077], [-4.569, 11.226, -9.934], [2.096, 3.2, -9.946], [-2.197, 3.338, -9.97], [-2.112, 9.969, -9.534], [-4.454, 6.353, -7.793], [-2.214, 7.821, -7.804], [-8.972, 6.398, -7.768], [-6.72, 7.799, -7.799], [0.024, 6.353, -7.861], [2.228, 7.865, -7.87], [-4.468, 4.912, -5.585], [-2.234, 9.564, -5.585], [-4.468, 11.288, -5.585], [2.234, 3.188, -5.585], [0.0, 4.912, -5.585], [-2.234, 3.188, -5.585], [-4.468, 6.376, -3.351], [-2.234, 7.841, -3.351], [-8.936, 6.376, -3.351], [-6.702, 7.841, -3.351], [0.0, 6.376, -3.351], [2.234, 7.841, -3.351], [-4.468, 4.912, -1.117], [-2.234, 9.564, -1.117], [-4.468, 11.288, -1.117], [2.234, 3.188, -1.117], [0.0, 4.912, -1.117], [-2.234, 3.188, -1.117], [-4.468, 6.376, 1.117], [-2.234, 7.841, 1.117], [-8.936, 6.376, 1.117], [-6.702, 7.841, 1.117], [0.0, 6.376, 1.117], [2.234, 7.841, 1.117], [-4.468, 4.912, 3.351], [-2.234, 9.564, 3.351], [-4.468, 11.288, 3.351], [2.234, 3.188, 3.351], [0.0, 4.912, 3.351], [-2.234, 3.188, 3.351], [-4.468, 6.376, 5.585], [-2.234, 7.841, 5.585], [-8.936, 6.376, 5.585], [-6.702, 7.841, 5.585], [0.0, 6.376, 5.585], [2.234, 7.841, 5.585], [-4.514, 4.836, 7.731], [-2.304, 9.529, 7.843], [-4.458, 11.346, 7.863], [2.285, 3.151, 7.887], [0.039, 4.92, 7.791], [-2.204, 3.223, 7.793], [0.145, 0.242, 9.993], [-4.713, 6.307, 9.918], [-2.347, 7.636, 9.977], [2.25, 7.88, 10.019], [0.049, 6.374, 10.05], [-6.61, 8.051, 10.242], [-2.743, 9.522, 11.918], [-2.143, 3.51, 12.017], [-4.731, 4.658, 12.041], [0.343, 4.705, 12.052], [-4.057, 11.902, 12.516], [-4.366, 8.055, 14.187], [-6.11, 5.617, 14.273], [-2.124, 1.593, 14.327], [0.549, 5.513, 14.494], [3.438, 5.206, 14.917], [-0.813, 8.284, 15.14], [1.298, 2.068, 15.149], [-2.949, 5.082, 15.219], [-3.147, 10.132, 15.423], [-5.282, 4.398, 16.507], [-5.352, 9.138, 16.516], [-3.072, 7.547, 16.545], [-7.543, 6.056, 16.546], [-3.095, 2.753, 16.586], [1.399, 4.358, 16.61], [-0.84, 5.989, 16.616], [-0.807, 1.217, 16.626], [3.603, 5.206, 17.831], [-5.299, 6.759, 17.902], [1.413, 6.755, 17.93], [-0.851, 3.597, 17.947], [-3.072, 9.977, 17.953], [-0.832, 8.35, 17.943], [-3.077, 5.168, 17.961], [1.374, 2.017, 17.966], [-5.311, 9.164, 19.192], [-3.078, 7.576, 19.202], [-5.31, 4.391, 19.205], [-3.081, 2.785, 19.224], [-0.843, 1.202, 19.244], [-7.536, 5.979, 19.222], [-0.831, 5.976, 19.252], [1.381, 4.39, 19.255], [-0.836, 3.572, 20.53], [-5.311, 6.78, 20.495], [1.401, 6.77, 20.54], [-3.082, 9.961, 20.561], [-3.076, 5.185, 20.575], [1.396, 1.995, 20.58], [-0.845, 8.374, 20.564], [3.628, 5.182, 20.555], [1.398, 4.387, 21.914], [-3.078, 7.578, 21.893], [-0.84, 1.195, 21.915], [-5.314, 4.386, 21.886], [-0.845, 5.988, 21.916], [-5.302, 9.17, 21.886], [-3.077, 2.791, 21.907], [-7.541, 5.976, 21.888], [1.395, 1.989, 23.25], [-3.068, 5.174, 23.245], [3.629, 5.176, 23.222], [-0.834, 8.36, 23.227], [-0.842, 3.591, 23.243], [-5.309, 6.778, 23.226], [1.393, 6.78, 23.249], [-3.074, 9.967, 23.238], [-5.311, 9.167, 24.569], [-0.839, 5.975, 24.588], [-7.545, 5.987, 24.569], [-3.072, 2.794, 24.578], [1.388, 4.386, 24.584], [-3.074, 7.573, 24.572], [-0.844, 1.207, 24.584], [-5.305, 4.389, 24.571], [-5.302, 6.768, 25.885], [-0.839, 3.586, 25.969], [-3.067, 9.951, 25.962], [1.397, 6.782, 25.97], [1.39, 2.001, 25.914], [-3.068, 5.181, 25.918], [3.62, 5.191, 25.894], [-0.831, 8.366, 25.905]]}, "structure_relaxed_in_r2scan": {"lattice_angstrom": [[4.468, 6.376, 0.0], [-8.936, 6.376, 0.0], [-3.31, 0.064, 44.343]], "species": ["Ir", "Ir", "Ir", "Ir", "Ir", "Ir", "Ir", "Ir", "Ir", "V", "V", "V", "Ir", "Ir", "V", "Ir", "Ir", "Ir", "Ir", "Ir", "Ir", "Ir", "Ir", "Ir", "Zn", "Zn", "Te", "Te", "Te", "Zn", "Te", "Te", "Te", "Te", "Cd", "Cd", "Cd", "Zn", "Te", "Zn", "Te", "Zn", "Te", "Te", "Cd", "Te", "Cd", "Te", "Cd", "Zn", "Te", "Zn", "Te", "Zn", "Te", "Te", "Cd", "Te", "Cd", "Te", "Cd", "Zn", "Te", "Zn", "Te", "Zn", "Te", "Te", "Cd", "Te", "Cd", "Te", "Cd", "Zn", "Te", "Zn", "Te", "Zn", "Te", "Te", "Cd", "Te", "Cd", "Te", "Cd", "Zn", "Zn", "Te", "Te", "Zn", "Te", "Cd", "Cd", "Te", "Te", "Te", "Te", "Zn", "Te", "Zn", "Cd", "Te", "Te", "Te", "Zn", "Ir", "Ir", "Ir", "Ir", "Ir", "Ir", "Ir", "Ir", "V", "Ir", "Ir", "Ir", "Ir", "V", "V", "V", "Ir", "Ir", "Ir", "Ir", "Ir", "Ir", "Ir", "Ir", "V", "V", "V", "V", "Ir", "Ir", "Ir", "Ir", "Ir", "Ir", "Ir", "Ir", "Ir", "Ir", "Ir", "Ir", "V", "V", "V", "V", "Ir", "Ir", "Ir", "Ir", "Ir", "Ir", "Ir", "Ir", "Ir", "Ir", "Ir", "Ir", "V", "V", "V", "V", "Ir", "Ir", "Ir", "Ir"], "cartesian_positions_angstrom": [[-4.246, 5.908, -17.137], [-2.009, 4.311, -17.143], [0.238, 7.524, -17.141], [-2.001, 9.114, -17.136], [-4.24, 10.694, -17.118], [2.47, 5.912, -17.11], [0.234, 2.718, -17.099], [-6.465, 7.521, -17.097], [-2.009, 6.689, -15.876], [-6.483, 5.115, -15.818], [-4.218, 8.303, -15.804], [-1.992, 1.924, -15.788], [-4.24, 3.522, -15.805], [0.253, 0.333, -15.802], [0.263, 5.115, -15.725], [2.457, 3.559, -15.758], [-2.004, 9.033, -14.5], [-4.223, 5.915, -14.503], [0.197, 7.468, -14.498], [-1.987, 4.338, -14.496], [-4.183, 10.709, -14.463], [-6.439, 7.513, -14.435], [0.209, 2.785, -14.43], [2.452, 5.985, -14.428], [-1.906, 6.605, -13.257], [0.302, 5.103, -13.089], [-6.29, 4.876, -13.101], [-2.335, 2.069, -13.008], [-4.236, 8.366, -13.02], [4.037, 5.739, -12.436], [1.171, 1.724, -12.223], [0.041, 5.076, -10.236], [-4.353, 5.104, -10.087], [-4.555, 11.221, -9.934], [2.12, 3.187, -9.954], [-2.17, 3.389, -9.941], [-2.092, 9.959, -9.565], [-4.452, 6.34, -7.798], [-2.208, 7.821, -7.82], [-8.962, 6.39, -7.775], [-6.71, 7.8, -7.796], [0.032, 6.358, -7.855], [2.24, 7.868, -7.882], [-4.468, 4.912, -5.585], [-2.234, 9.564, -5.585], [-4.468, 11.288, -5.585], [2.234, 3.188, -5.585], [0.0, 4.912, -5.585], [-2.234, 3.188, -5.585], [-4.468, 6.376, -3.351], [-2.234, 7.841, -3.351], [-8.936, 6.376, -3.351], [-6.702, 7.841, -3.351], [0.0, 6.376, -3.351], [2.234, 7.841, -3.351], [-4.468, 4.912, -1.117], [-2.234, 9.564, -1.117], [-4.468, 11.288, -1.117], [2.234, 3.188, -1.117], [0.0, 4.912, -1.117], [-2.234, 3.188, -1.117], [-4.468, 6.376, 1.117], [-2.234, 7.841, 1.117], [-8.936, 6.376, 1.117], [-6.702, 7.841, 1.117], [0.0, 6.376, 1.117], [2.234, 7.841, 1.117], [-4.468, 4.912, 3.351], [-2.234, 9.564, 3.351], [-4.468, 11.288, 3.351], [2.234, 3.188, 3.351], [0.0, 4.912, 3.351], [-2.234, 3.188, 3.351], [-4.468, 6.376, 5.585], [-2.234, 7.841, 5.585], [-8.936, 6.376, 5.585], [-6.702, 7.841, 5.585], [0.0, 6.376, 5.585], [2.234, 7.841, 5.585], [-4.511, 4.829, 7.729], [-2.304, 9.521, 7.852], [-4.454, 11.343, 7.856], [2.28, 3.151, 7.886], [0.042, 4.925, 7.796], [-2.196, 3.22, 7.798], [0.166, 0.258, 9.966], [-4.726, 6.309, 9.902], [-2.345, 7.63, 9.982], [2.263, 7.883, 10.03], [0.051, 6.386, 10.056], [-6.6, 8.067, 10.248], [-2.756, 9.495, 11.947], [-2.139, 3.523, 12.014], [-4.738, 4.642, 12.023], [0.345, 4.722, 12.054], [-4.068, 11.894, 12.49], [-4.367, 8.055, 14.204], [-6.12, 5.618, 14.218], [-2.119, 1.62, 14.323], [0.559, 5.523, 14.482], [3.441, 5.206, 14.929], [-0.814, 8.272, 15.181], [1.304, 2.064, 15.197], [-2.933, 5.056, 15.252], [-3.142, 10.151, 15.403], [-5.293, 4.413, 16.526], [-5.335, 9.133, 16.54], [-3.086, 7.553, 16.549], [-7.537, 6.042, 16.566], [-3.084, 2.735, 16.564], [1.389, 4.356, 16.617], [-0.831, 5.976, 16.616], [-0.818, 1.211, 16.622], [3.584, 5.212, 17.814], [-5.3, 6.767, 17.928], [1.416, 6.736, 17.956], [-0.855, 3.599, 17.963], [-3.073, 9.976, 17.966], [-0.846, 8.362, 17.946], [-3.072, 5.185, 17.971], [1.394, 1.992, 17.968], [-5.316, 9.16, 19.209], [-3.063, 7.564, 19.208], [-5.296, 4.379, 19.218], [-3.09, 2.786, 19.233], [-0.835, 1.205, 19.252], [-7.538, 5.979, 19.235], [-0.844, 5.984, 19.264], [1.38, 4.375, 19.275], [-0.837, 3.572, 20.528], [-5.319, 6.782, 20.504], [1.398, 6.771, 20.54], [-3.082, 9.973, 20.562], [-3.074, 5.18, 20.58], [1.398, 1.99, 20.586], [-0.84, 8.368, 20.558], [3.622, 5.183, 20.551], [1.401, 4.389, 21.911], [-3.076, 7.579, 21.891], [-0.839, 1.193, 21.909], [-5.312, 4.38, 21.888], [-0.845, 5.991, 21.915], [-5.302, 9.173, 21.889], [-3.084, 2.792, 21.908], [-7.544, 5.974, 21.887], [1.391, 1.993, 23.258], [-3.07, 5.178, 23.244], [3.624, 5.178, 23.235], [-0.835, 8.359, 23.227], [-0.846, 3.591, 23.242], [-5.308, 6.775, 23.22], [1.394, 6.775, 23.245], [-3.078, 9.965, 23.234], [-5.312, 9.167, 24.559], [-0.84, 5.976, 24.578], [-7.542, 5.99, 24.559], [-3.077, 2.798, 24.568], [1.383, 4.38, 24.572], [-3.075, 7.572, 24.564], [-0.838, 1.203, 24.57], [-5.305, 4.388, 24.559], [-5.306, 6.755, 25.897], [-0.842, 3.588, 25.966], [-3.065, 9.956, 25.958], [1.394, 6.793, 25.961], [1.382, 2.002, 25.907], [-3.071, 5.178, 25.908], [3.618, 5.187, 25.886], [-0.839, 8.368, 25.896]]}}, {"contact_face": "(100)", "contact_strains_percent": [2.2, -4.0], "area_angstrom2": 85.5, "formula": "Cd18Ir66Te40V18Zn21", "electron_barrier_eV": 0.19, "hole_barrier_eV": 1.28, "interface_energy_J_per_m2": 1.36, "rough_electron_barriers_at_the_semiconductors_upper_and_lower_faces_from_the_field_in_its_middle_eV": [0.27, 0.11], "k_mesh": [4, 2, 1], "largest_force_eV_per_angstrom": 0.048, "relaxation_settled": true, "thickest_mixed_layer_angstrom": 0.0, "contact_atoms": 84, "contact_atoms_over_3.6_angstrom_from_the_semiconductors": 60, "structure_from_the_learned_potential": {"lattice_angstrom": [[4.468, 6.376, 0.0], [-8.936, 6.376, 0.0], [1.921, 2.342, 42.716]], "species": ["Ir", "Ir", "Ir", "Ir", "Ir", "Ir", "V", "V", "V", "V", "V", "V", "Ir", "Ir", "Ir", "Ir", "Ir", "Ir", "Ir", "Ir", "Ir", "Ir", "Ir", "Ir", "Zn", "Zn", "Zn", "Te", "Te", "Te", "Cd", "Te", "Te", "Te", "Cd", "Cd", "Zn", "Te", "Zn", "Te", "Zn", "Te", "Te", "Cd", "Te", "Cd", "Te", "Cd", "Zn", "Te", "Zn", "Te", "Zn", "Te", "Te", "Cd", "Te", "Cd", "Te", "Cd", "Zn", "Te", "Zn", "Te", "Zn", "Te", "Te", "Cd", "Te", "Cd", "Te", "Cd", "Zn", "Te", "Zn", "Te", "Zn", "Te", "Te", "Cd", "Te", "Cd", "Te", "Cd", "Zn", "Te", "Zn", "Zn", "Te", "Te", "Cd", "Te", "Cd", "Te", "Cd", "Te", "Te", "Te", "Zn", "Te", "Te", "Zn", "Zn", "Ir", "Ir", "Ir", "Ir", "Ir", "Ir", "Ir", "Ir", "Ir", "Ir", "Ir", "Ir", "V", "V", "V", "V", "V", "V", "Ir", "Ir", "Ir", "Ir", "Ir", "Ir", "Ir", "Ir", "Ir", "Ir", "Ir", "Ir", "Ir", "Ir", "Ir", "Ir", "Ir", "Ir", "V", "V", "V", "V", "V", "V", "Ir", "Ir", "Ir", "Ir", "Ir", "Ir", "Ir", "Ir", "Ir", "Ir", "Ir", "Ir", "Ir", "Ir", "Ir", "Ir", "Ir", "Ir"], "cartesian_positions_angstrom": [[0.598, 6.211, -16.295], [-4.61, 5.164, -16.296], [-5.342, 10.471, -16.287], [-2.369, 8.343, -16.265], [-7.573, 7.298, -16.268], [-1.625, 3.009, -16.266], [-1.999, 5.679, -16.198], [0.233, 8.868, -16.196], [3.217, 6.745, -16.191], [-4.978, 7.813, -16.192], [-2.74, 10.996, -16.187], [0.984, 3.55, -16.182], [2.092, 5.154, -14.453], [-0.505, 4.626, -14.442], [-4.238, 12.059, -14.442], [-3.144, 4.11, -14.442], [-3.501, 6.735, -14.431], [-1.244, 9.955, -14.426], [1.707, 7.778, -14.424], [-6.076, 6.205, -14.426], [-6.448, 8.897, -14.409], [-0.856, 7.256, -14.41], [-3.877, 9.428, -14.406], [-0.122, 1.958, -14.384], [-4.591, 5.198, -12.617], [-5.374, 10.6, -12.604], [0.629, 6.113, -12.588], [-1.727, 2.987, -12.592], [-2.365, 8.319, -12.561], [-7.478, 7.295, -12.5], [-6.835, 9.41, -10.207], [0.187, 5.157, -10.069], [-4.565, 11.154, -10.043], [-4.521, 4.946, -9.993], [-2.269, 9.602, -9.855], [-2.11, 3.581, -9.694], [-4.53, 6.426, -7.758], [-2.233, 7.781, -7.785], [-8.957, 6.321, -7.817], [-6.775, 7.832, -7.881], [0.07, 6.428, -7.749], [2.296, 7.889, -7.846], [-4.468, 4.912, -5.585], [-2.234, 9.564, -5.585], [-4.468, 11.288, -5.585], [2.234, 3.188, -5.585], [0.0, 4.912, -5.585], [-2.234, 3.188, -5.585], [-4.468, 6.376, -3.351], [-2.234, 7.841, -3.351], [-8.936, 6.376, -3.351], [-6.702, 7.841, -3.351], [0.0, 6.376, -3.351], [2.234, 7.841, -3.351], [-4.468, 4.912, -1.117], [-2.234, 9.564, -1.117], [-4.468, 11.288, -1.117], [2.234, 3.188, -1.117], [0.0, 4.912, -1.117], [-2.234, 3.188, -1.117], [-4.468, 6.376, 1.117], [-2.234, 7.841, 1.117], [-8.936, 6.376, 1.117], [-6.702, 7.841, 1.117], [0.0, 6.376, 1.117], [2.234, 7.841, 1.117], [-4.468, 4.912, 3.351], [-2.234, 9.564, 3.351], [-4.468, 11.288, 3.351], [2.234, 3.188, 3.351], [0.0, 4.912, 3.351], [-2.234, 3.188, 3.351], [-4.468, 6.376, 5.585], [-2.234, 7.841, 5.585], [-8.936, 6.376, 5.585], [-6.702, 7.841, 5.585], [0.0, 6.376, 5.585], [2.234, 7.841, 5.585], [-4.487, 4.908, 7.84], [-2.213, 9.497, 7.865], [-4.45, 11.227, 7.714], [2.221, 3.197, 7.779], [-0.001, 4.945, 7.88], [-2.238, 3.222, 7.778], [-0.02, 0.0, 9.825], [-6.696, 7.774, 9.98], [-0.023, 6.449, 10.1], [-4.441, 6.344, 10.084], [2.238, 7.86, 10.021], [-2.267, 7.86, 10.201], [2.225, 3.474, 11.762], [-4.514, 11.438, 12.032], [-2.181, 3.292, 12.119], [-4.483, 4.833, 12.356], [-2.389, 9.619, 12.407], [0.011, 5.018, 12.421], [-2.645, 7.267, 14.967], [-7.814, 6.578, 14.99], [-2.884, 10.121, 15.005], [-5.809, 9.619, 15.012], [-2.031, 2.19, 15.022], [-4.813, 4.38, 15.046], [0.289, 5.374, 15.079], [-4.155, 8.543, 16.83], [-4.547, 11.23, 16.847], [-6.377, 5.36, 16.873], [-0.453, 1.129, 16.876], [1.398, 6.949, 16.916], [-1.165, 6.414, 16.923], [-3.447, 3.267, 16.916], [-1.523, 9.067, 16.912], [1.751, 4.329, 16.916], [-0.816, 3.79, 16.917], [-3.804, 5.88, 16.934], [-6.768, 8.028, 16.934], [-3.051, 10.143, 18.638], [2.904, 5.906, 18.681], [0.662, 2.708, 18.683], [-2.308, 4.831, 18.686], [-5.281, 6.961, 18.693], [-0.064, 8.013, 18.713], [-5.63, 9.641, 18.729], [-7.899, 6.418, 18.734], [-2.678, 7.509, 18.747], [-1.94, 2.187, 18.756], [-4.93, 4.299, 18.775], [0.293, 5.368, 18.785], [-6.778, 8.032, 20.676], [-3.794, 5.903, 20.687], [-0.822, 3.773, 20.696], [-4.536, 11.215, 20.69], [-1.574, 9.095, 20.693], [1.421, 6.966, 20.693], [-4.174, 8.557, 20.678], [-1.195, 6.443, 20.704], [1.796, 4.305, 20.689], [-6.407, 5.383, 20.694], [-3.428, 3.242, 20.703], [-0.444, 1.117, 20.677], [-5.289, 6.961, 22.593], [-2.311, 4.832, 22.607], [0.67, 2.711, 22.604], [-3.055, 10.151, 22.606], [-0.078, 8.024, 22.6], [2.906, 5.893, 22.6], [-5.661, 9.621, 22.592], [-2.687, 7.499, 22.603], [0.301, 5.368, 22.593], [-7.89, 6.439, 22.597], [-4.919, 4.312, 22.594], [-1.938, 2.18, 22.603], [-6.77, 8.033, 24.504], [-3.802, 5.903, 24.504], [-0.819, 3.78, 24.504], [-4.545, 11.218, 24.503], [-1.562, 9.095, 24.504], [1.411, 6.958, 24.503], [-4.173, 8.567, 24.492], [-1.19, 6.43, 24.497], [1.786, 4.307, 24.506], [-6.404, 5.369, 24.512], [-3.43, 3.249, 24.507], [-0.446, 1.122, 24.492]]}, "structure_relaxed_in_r2scan": {"lattice_angstrom": [[4.468, 6.376, 0.0], [-8.936, 6.376, 0.0], [1.915, 2.343, 42.722]], "species": ["Ir", "Ir", "Ir", "Ir", "Ir", "Ir", "V", "V", "V", "V", "V", "V", "Ir", "Ir", "Ir", "Ir", "Ir", "Ir", "Ir", "Ir", "Ir", "Ir", "Ir", "Ir", "Zn", "Zn", "Zn", "Te", "Te", "Te", "Cd", "Te", "Te", "Te", "Cd", "Cd", "Zn", "Te", "Zn", "Te", "Zn", "Te", "Te", "Cd", "Te", "Cd", "Te", "Cd", "Zn", "Te", "Zn", "Te", "Zn", "Te", "Te", "Cd", "Te", "Cd", "Te", "Cd", "Zn", "Te", "Zn", "Te", "Zn", "Te", "Te", "Cd", "Te", "Cd", "Te", "Cd", "Zn", "Te", "Zn", "Te", "Zn", "Te", "Te", "Cd", "Te", "Cd", "Te", "Cd", "Zn", "Te", "Zn", "Zn", "Te", "Te", "Cd", "Te", "Cd", "Te", "Cd", "Te", "Te", "Te", "Zn", "Te", "Te", "Zn", "Zn", "Ir", "Ir", "Ir", "Ir", "Ir", "Ir", "Ir", "Ir", "Ir", "Ir", "Ir", "Ir", "V", "V", "V", "V", "V", "V", "Ir", "Ir", "Ir", "Ir", "Ir", "Ir", "Ir", "Ir", "Ir", "Ir", "Ir", "Ir", "Ir", "Ir", "Ir", "Ir", "Ir", "Ir", "V", "V", "V", "V", "V", "V", "Ir", "Ir", "Ir", "Ir", "Ir", "Ir", "Ir", "Ir", "Ir", "Ir", "Ir", "Ir", "Ir", "Ir", "Ir", "Ir", "Ir", "Ir"], "cartesian_positions_angstrom": [[0.601, 6.207, -16.284], [-4.605, 5.161, -16.282], [-5.333, 10.468, -16.278], [-2.363, 8.345, -16.299], [-7.572, 7.299, -16.282], [-1.616, 3.01, -16.284], [-1.994, 5.684, -16.146], [0.236, 8.867, -16.148], [3.21, 6.734, -16.155], [-4.974, 7.816, -16.14], [-2.735, 10.993, -16.139], [0.997, 3.564, -16.14], [2.104, 5.156, -14.438], [-0.508, 4.618, -14.445], [-4.225, 12.067, -14.451], [-3.131, 4.099, -14.441], [-3.483, 6.748, -14.442], [-1.247, 9.939, -14.43], [1.717, 7.786, -14.432], [-6.075, 6.215, -14.421], [-6.446, 8.891, -14.41], [-0.871, 7.274, -14.42], [-3.85, 9.414, -14.414], [-0.119, 1.959, -14.403], [-4.578, 5.195, -12.615], [-5.338, 10.603, -12.619], [0.618, 6.117, -12.61], [-1.728, 2.986, -12.573], [-2.359, 8.326, -12.523], [-7.479, 7.296, -12.489], [-6.859, 9.412, -10.238], [0.192, 5.181, -10.066], [-4.572, 11.11, -10.03], [-4.517, 4.946, -9.989], [-2.256, 9.597, -9.857], [-2.095, 3.594, -9.729], [-4.537, 6.435, -7.775], [-2.228, 7.778, -7.766], [-8.971, 6.306, -7.843], [-6.786, 7.829, -7.877], [0.084, 6.428, -7.763], [2.302, 7.907, -7.847], [-4.468, 4.912, -5.585], [-2.234, 9.564, -5.585], [-4.468, 11.288, -5.585], [2.234, 3.188, -5.585], [0.0, 4.912, -5.585], [-2.234, 3.188, -5.585], [-4.468, 6.376, -3.351], [-2.234, 7.841, -3.351], [-8.936, 6.376, -3.351], [-6.702, 7.841, -3.351], [0.0, 6.376, -3.351], [2.234, 7.841, -3.351], [-4.468, 4.912, -1.117], [-2.234, 9.564, -1.117], [-4.468, 11.288, -1.117], [2.234, 3.188, -1.117], [0.0, 4.912, -1.117], [-2.234, 3.188, -1.117], [-4.468, 6.376, 1.117], [-2.234, 7.841, 1.117], [-8.936, 6.376, 1.117], [-6.702, 7.841, 1.117], [0.0, 6.376, 1.117], [2.234, 7.841, 1.117], [-4.468, 4.912, 3.351], [-2.234, 9.564, 3.351], [-4.468, 11.288, 3.351], [2.234, 3.188, 3.351], [0.0, 4.912, 3.351], [-2.234, 3.188, 3.351], [-4.468, 6.376, 5.585], [-2.234, 7.841, 5.585], [-8.936, 6.376, 5.585], [-6.702, 7.841, 5.585], [0.0, 6.376, 5.585], [2.234, 7.841, 5.585], [-4.475, 4.91, 7.826], [-2.199, 9.495, 7.888], [-4.441, 11.216, 7.69], [2.226, 3.183, 7.817], [0.009, 4.936, 7.864], [-2.234, 3.214, 7.807], [0.002, -0.029, 9.82], [-6.681, 7.763, 9.997], [0.006, 6.422, 10.114], [-4.416, 6.335, 10.088], [2.259, 7.847, 10.028], [-2.233, 7.84, 10.183], [2.234, 3.425, 11.85], [-4.509, 11.42, 12.011], [-2.16, 3.271, 12.159], [-4.461, 4.827, 12.328], [-2.36, 9.631, 12.393], [0.028, 5.008, 12.426], [-2.661, 7.242, 14.973], [-7.818, 6.584, 15.003], [-2.868, 10.109, 15.011], [-5.84, 9.622, 15.002], [-2.034, 2.206, 15.016], [-4.785, 4.423, 15.038], [0.284, 5.381, 15.098], [-4.156, 8.554, 16.838], [-4.552, 11.228, 16.877], [-6.388, 5.369, 16.878], [-0.454, 1.137, 16.896], [1.402, 6.96, 16.931], [-1.186, 6.42, 16.931], [-3.45, 3.26, 16.917], [-1.533, 9.068, 16.936], [1.759, 4.319, 16.921], [-0.828, 3.782, 16.931], [-3.808, 5.895, 16.956], [-6.766, 8.029, 16.958], [-3.052, 10.155, 18.655], [2.887, 5.904, 18.662], [0.661, 2.724, 18.666], [-2.315, 4.832, 18.648], [-5.286, 6.951, 18.708], [-0.063, 8.012, 18.688], [-5.629, 9.637, 18.752], [-7.91, 6.414, 18.746], [-2.696, 7.524, 18.765], [-1.938, 2.184, 18.776], [-4.931, 4.297, 18.773], [0.292, 5.366, 18.778], [-6.78, 8.031, 20.692], [-3.803, 5.902, 20.69], [-0.821, 3.778, 20.699], [-4.54, 11.215, 20.706], [-1.578, 9.102, 20.702], [1.415, 6.962, 20.688], [-4.18, 8.556, 20.697], [-1.191, 6.444, 20.707], [1.789, 4.306, 20.696], [-6.405, 5.385, 20.689], [-3.433, 3.242, 20.714], [-0.443, 1.113, 20.698], [-5.288, 6.966, 22.616], [-2.313, 4.834, 22.622], [0.665, 2.716, 22.619], [-3.058, 10.151, 22.628], [-0.08, 8.028, 22.614], [2.902, 5.898, 22.62], [-5.66, 9.623, 22.603], [-2.684, 7.495, 22.597], [0.296, 5.372, 22.604], [-7.895, 6.439, 22.602], [-4.922, 4.31, 22.605], [-1.939, 2.177, 22.6], [-6.776, 8.031, 24.514], [-3.798, 5.906, 24.509], [-0.824, 3.776, 24.511], [-4.545, 11.218, 24.515], [-1.569, 9.088, 24.511], [1.411, 6.961, 24.508], [-4.171, 8.56, 24.488], [-1.197, 6.435, 24.5], [1.784, 4.308, 24.495], [-6.409, 5.376, 24.495], [-3.425, 3.242, 24.496], [-0.447, 1.122, 24.508]]}}], "notes_on_the_results": {"notes": ["at electron barriers under 0.16 eV the Fermi level is inside r²SCAN's own conduction band, whose electrons may hold the barrier up", "the search could add or remove atoms at the chemical potentials given, as if from a reservoir, and the interface energy includes what that gained; had the two crystals been their only source, with pure elements left over or the alloy's proportions shifted, the same cells would give 1.88 J/m², or less if those elements reacted in turn"]}, "run_times": ["structure search with the learned potential PET-MAD, 3 runs (103 to 169 atoms): 652 to 1,475 s each on 16 vCPUs (AMD EPYC).", "r²SCAN relaxation in our DFT code, 2 runs (163 to 169 atoms): 344 to 496 s each on 16 vCPUs (AMD EPYC).", "r²SCAN single point in our DFT code (169 atoms): 604 s on 60 vCPUs (Intel Xeon).", "r²SCAN single point in our DFT code (163 atoms): 220 s on 60 vCPUs (AMD EPYC)."]}